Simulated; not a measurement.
{"molecule": "Ir(hfac)(C2H4)", "what": "The cross section and rate for the ionisation of (ethylene)(hexafluoroacetylacetonato)iridium by electrons, with its polarisability, in the gas", "formula": "C7H5F6IrO2", "ligands": {"hfac": "hexafluoroacetylacetonato", "C2H4": "ethylene"}, "about": "Each species is calculated as one molecule in vacuum, in its lowest form found. Molecules are chosen to fill series, and some have never been made.", "series": ["The ions of Ir(C2H4)X, in the gas", "The ions of Ir(hfac)L (L neutral), in the gas", "The ions of Ir(hfac)(C2H4)ₙ, in the gas"], "method": {"structure": "The lowest form found of the neutral, a singlet, from starts that the learned potential OrbMol-v2 proposed. It was relaxed in ωB97X-D3(BJ), in PySCF.", "cross_section": "The binary-encounter-Bethe (BEB) model of Kim and Rudd (Phys. Rev. A 50, 3954), a formula with no fitted constant, on the binding and kinetic energies of Hartree–Fock orbitals from PySCF 2.15.1. Those are in def2-TZVP. The level with the largest share (100%) of the orbital that ωB97X-D3(BJ)'s ion lacks is moved to ωB97M-V's vertical ionisation energy, as is any that lies above that, and the others keep Hartree–Fock's energies, which are often too deep. The rates depend strongly on those levels, so they're rougher than the peak. It's the total over all the ions that a collision gives, but leaves out excitation followed by autoionisation. Orbitals of like energies are listed together. Atoms beyond Ne have that basis uncontracted, and SBKJC core potentials, after Huo and Kim (Chem. Phys. Lett. 319, 576). Ionisation from those cores is left out.", "on_G₀W₀'s_levels": "The same sum, on ωB97X-D3(BJ)'s orbitals in that basis, with their binding energies from PySCF's G₀W₀ (density-fitted, by analytic continuation), and with no level moved. Each estimates a band of the photoelectron spectrum, without spin–orbit coupling, though beyond about 20 eV a real band often breaks up into satellites. Levels that DFT puts deeper than 40 eV only keep DFT's energies, and are marked so. A level's make-up is Löwdin's, in the free atoms' orbitals.", "dipole_and_polarisability": "ωB97M-V without its VV10 term, in PySCF, with all electrons in x2c-TZVPPall and diffuse functions. The polarisability is the electronic part alone, from the dipole in small static fields."}, "checks_against_measurements": ["On 1 measured peak cross section of a transition metal's compound, BEB on Hartree–Fock's levels is off by 0.30 Å² (2.0%), but that is too few to judge. BEB on G₀W₀'s levels is off by 9.7%.", "The rates, and the cross sections away from the peak, aren't checked.", "On 23 measured first photoelectron bands of transition metals' compounds (mostly closed shells), G₀W₀ is off by a mean of 0.25 eV (2.6%) and at most 0.7 eV, which passes the limit of 5% that was set beforehand. Their deeper levels aren't checked.", "On 16 measured polarisabilities (of hydrides, halides, three metallocenes and OsO4), ωB97M-V is off by a mean of 0.31 Å³ (3.6%), which passes the limit of 6% that was set beforehand, as do its trends. It had no case like this one, so this counts as unchecked."], "vertical_ionisation_energy_eV": {"ωB97M-V": 7.77, "PBE0-D3(BJ)": 7.77, "r²SCAN-D4": 7.77, "B2GP-PLYP-D3(BJ)": 7.99}, "Hartree–Fock_orbitals_[binding_eV,kinetic_eV,electrons]": [[9.2, 53.5, 2, "moved to the ionisation energy"], [9.8, 54.8, 2], [10.0, 51.4, 2], [10.8, 62.1, 2], [11.2, 41.3, 2], [11.7, 36.3, 2], [14.0, 29.1, 2], [14.0, 63.5, 2], [15.0, 60.5, 2], [16.3, 35.1, 2], [16.3, 54.1, 2], [16.9, 54.4, 2], [17.3, 51.4, 4], [17.7, 49.6, 2], [18.2, 94.6, 4], [18.6, 89.0, 8], [18.9, 61.6, 2], [19.7, 81.5, 6], [19.9, 82.8, 2], [20.4, 66.2, 2], [21.6, 62.5, 4], [22.0, 33.8, 2], [23.0, 74.7, 8], [24.1, 60.9, 2], [25.1, 69.0, 2], [27.4, 68.6, 2], [28.2, 38.9, 2], [28.6, 63.4, 2], [30.5, 49.9, 2], [39.3, 71.3, 4], [45.0, 105.1, 8], [47.6, 91.1, 4], [65.9, 59.9, 6], [113.2, 45.6, 2], [307.7, 435.9, 10], [313.9, 436.5, 4], [561.1, 794.4, 4], [717.2, 1013.4, 12]], "BEB_cross_section_Å²": {"8 eV": 0.036, "10 eV": 0.405, "12 eV": 1.3, "15 eV": 3.1, "20 eV": 6.68, "30 eV": 14.2, "50 eV": 22.2, "70 eV": 25.1, "100 eV": 26.0, "200 eV": 22.6, "500 eV": 14.3, "1000 eV": 8.99}, "its_peak": {"eV": 96, "Å²": 26.0}, "BEB_rate_coefficient_for_Maxwellian_electrons_m³_per_s": {"kT = 2 eV": {"value": 7e-16, "with_the_methods'_highest_and_lowest_ionisation_energies": [6.5e-16, 7e-16]}, "kT = 3 eV": {"value": 4.6e-15, "with_the_methods'_highest_and_lowest_ionisation_energies": [4.5e-15, 4.7e-15]}, "kT = 5 eV": {"value": 2.8e-14, "with_the_methods'_highest_and_lowest_ionisation_energies": [2.7e-14, 2.8e-14]}, "kT = 10 eV": {"value": 1.5e-13, "with_the_methods'_highest_and_lowest_ionisation_energies": [1.5e-13, 1.5e-13]}}, "on_G₀W₀'s_levels": {"G₀W₀_levels_[binding_eV,kinetic_eV,electrons,make-up]": [[7.8, 52.3, 2, "80% Ir 5d"], [8.2, 57.4, 2, "78% Ir 5d"], [8.7, 63.1, 2, "83% Ir 5d"], [9.2, 49.9, 2, "55% Ir 5d, 32% C 2p"], [10.4, 43.9, 2, "51% C 2p, 22% Ir 5d"], [11.0, 43.8, 2, "66% C 2p, 21% O 2p"], [12.3, 59.7, 2, "41% C 2p, 28% O 2p"], [13.0, 29.5, 2, "51% C 2p, 44% H 1s"], [13.0, 64.6, 2, "47% O 2p"], [14.9, 70.6, 4, "45% F 2p, 24% O 2p"], [15.1, 51.4, 2, "41% C 2p"], [15.2, 72.8, 2, "56% F 2p, 23% C 2p"], [15.5, 87.6, 6, "83% F 2p"], [16.1, 80.8, 4, "76% F 2p"], [16.1, 89.0, 2, "90% F 2p"], [16.2, 68.4, 2, "53% F 2p, 22% O 2p"], [16.3, 38.8, 2, "50% C 2p, 21% H 1s"], [16.9, 62.1, 2, "45% F 2p, 22% C 2p"], [16.9, 72.4, 4, "70% F 2p"], [17.1, 82.3, 4, "92% F 2p"], [17.8, 58.5, 2, "37% O 2p, 35% C 2p"], [18.7, 63.0, 2, "33% F 2p, 31% C 2p"], [19.0, 58.0, 2, "39% O 2p"], [19.6, 34.8, 2, "36% C 2s, 34% H 1s"], [20.6, 75.5, 8, "70% F 2p"], [21.3, 61.6, 2, "42% F 2p, 35% C 2p"], [22.3, 72.6, 2, "48% F 2p, 21% C 2p"], [24.0, 70.1, 2, "34% F 2p, 22% C 2s"], [24.6, 51.8, 4, "44% C 2s, 20% C 2p"], [25.9, 50.9, 2, "49% C 2s, 29% C 2p"], [33.1, 72.3, 4, "58% O 2s"], [38.4, 105.4, 8, "82% F 2s"], [40.1, 89.3, 2, "68% F 2s, 21% C 2s", "DFT's"], [41.1, 89.3, 2, "68% F 2s, 21% C 2s"], [59.2, 60.4, 6, "99% Ir 5p", "DFT's"], [102.3, 46.7, 2, "98% Ir 5s", "DFT's"], [281.4, 435.5, 10, "99% C 1s", "DFT's"], [287.1, 435.9, 4, "100% C 1s", "DFT's"], [524.9, 793.8, 4, "100% O 1s", "DFT's"], [675.3, 1012.8, 12, "100% F 1s", "DFT's"]], "BEB_cross_section_Å²": {"8 eV": 0.0317, "10 eV": 0.884, "12 eV": 2.22, "15 eV": 4.55, "20 eV": 9.69, "30 eV": 18.8, "50 eV": 27.6, "70 eV": 30.6, "100 eV": 31.2, "200 eV": 26.6, "500 eV": 16.7, "1000 eV": 10.4}, "its_peak": {"eV": 90, "Å²": 31.2}, "BEB_rate_coefficient_for_Maxwellian_electrons_m³_per_s": {"kT = 2 eV": 1.1e-15, "kT = 3 eV": 7.2e-15, "kT = 5 eV": 4e-14, "kT = 10 eV": 2e-13}, "agreement": "Its first level, at 7.80 eV, is 2% below ωB97M-V's vertical ionisation energy without its spin–orbit shift. Its peak is 20% above that on Hartree–Fock's levels, and its rate at kT = 3 eV is 54% above theirs."}, "in_ωB97M-V": {"dipole_moment_D": 1.33, "mean_polarisability_Å³": 20.8}, "atoms_in_ωB97X-D3(BJ)_Å": "Ir 0.000 0.000 0.000; F -2.309 -0.666 3.923; C -2.245 -1.735 3.116; F -3.411 -1.835 2.460; F -2.108 -2.827 3.884; C -1.083 -1.577 2.118; O -1.245 -0.557 1.379; C -0.034 -2.499 2.126; C 1.059 -2.422 1.256; C 2.160 -3.499 1.333; F 3.355 -2.926 1.535; F 1.949 -4.379 2.325; F 2.212 -4.183 0.180; O 1.280 -1.553 0.365; H -0.073 -3.316 2.842; C -1.469 1.140 -0.947; C -0.780 1.936 0.005; H -2.474 0.762 -0.730; H -1.261 1.268 -2.018; H -0.043 2.677 -0.333; H -1.248 2.177 0.966", "run_times": ["ωB97X-D3(BJ) relaxations of a neutral species, with its vibrations, and its single points in four functionals and with spin–orbit coupling, and its ions at that structure, its Hartree–Fock orbitals and its dipole in small fields, in PySCF (21 atoms): 5,052 s on 16 vCPUs (AMD EPYC).", "ωB97X-D3(BJ) single points of a neutral and its cation, with the neutral's Hartree–Fock orbitals and G0W0 levels, in PySCF (21 atoms): 484 s on 32 vCPUs (Intel Xeon)."]}